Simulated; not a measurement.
{"formula": "Cs2LiPuCl6", "space_group": "Fm-3m", "property": "effective masses", "method": {"name": "r²SCAN+rVV10 without spin–orbit coupling or phonons, as the bare bands' conductivity masses, averaged over each edge's carriers at 300 K", "program": "The DFT code and BoltzTraP2 26.3.1"}, "notes": ["The distance to the next band is the least at one k-point, among the states within 0.1 eV of the edge.", "The masses are averaged over magnetic domains.", "A density-of-states mass is that of one band with both spins which would hold as many carriers.", "The moments are held in their order, which a real crystal may have lost at 300 K. Another order, even of nearly the same energy, can halve or double a heavy mass.", "Values are capped at 50 mₑ. A heavier mass is only rough, and the interpolation's noise can make it far too light.", "In reality an actinide's 5f bands are much changed by spin–orbit coupling and by correlation, which are left out, so the figures for any edge that is made of them are only a rough guide.", "The remaining notes are on the crystal's structure and ground state.", "A partly filled 5f shell has several states in r²SCAN, and a calculation can end in one that is up to 0.1 eV per atom above the lowest, with another gap and another ranking of the magnetic orders.", "r²SCAN puts the filled 5f levels of plutonium too high and the empty ones too low, so the real gap may be much wider than r²SCAN's, as it was by 1.5 to 2 eV in our tests of three dioxides.", "With spin–orbit coupling a gap in r²SCAN+rVV10 is usually too narrow, so it needn't be nearer the real one than the gap without.", "r²SCAN+rVV10 can choose the wrong magnetic order, or give one to a crystal that really has none."], "caution": "Some of these results are doubtful; see the notes after them.", "values": {"electron_mass_mₑ": 20, "electron_density_of_states_mass_mₑ": 10, "effective_density_of_conduction_states_at_300_K_per_cm3": 8.1e+20, "conduction_bottom_at": "X", "distance_to_the_next_conduction_band_of_its_spin_eV": 0.0, "distance_to_the_conduction_bottom_of_the_other_spin_eV": 1.65, "hole_mass_mₑ": "over 50", "hole_density_of_states_mass_mₑ": 25, "effective_density_of_valence_states_at_300_K_per_cm3": 3.2e+21, "valence_top_at": "W", "distance_to_the_next_valence_band_of_its_spin_eV": 0.21, "distance_to_the_valence_top_of_the_other_spin_eV": 2.41}, "structure": {"cell": {"a": 10.51}, "sites": [["Cs", "8c", 0.25, 0.25, 0.25], ["Li", "4a", 0, 0, 0], ["Pu", "4b", 0.5, 0.5, 0.5], ["Cl", "24e", 0.2432, 0, 0]], "relaxed_in": "r²SCAN+rVV10", "starting_structure": "a calculated one from the Alexandria database"}, "ground_state": {"method": "r²SCAN+rVV10", "program": "dft", "energy_above_hull_meV_per_atom": 0, "magnetic_order": "ferromagnetic", "kind_of_order_is_decided_in_this_method": false}, "notes_on_the_results": {"notes": ["The valence band comes within 0.02 eV of its top at X too.", "Holes, whose edge lies at W: 7500 mₑ in all directions. Their band comes within 0.02 eV of that edge at X, where the gap counts as direct. Their density-of-states mass, that of one band with both spins which would hold as many carriers as all their valleys do, is 25.5 mₑ. At the edge's own wavevector, the next band of its spin lies 0.26 eV lower. Among the states within 0.1 eV of the edge, that vertical distance falls to about 0.21 eV. The other spin's edge lies about 2.41 eV lower.", "HSE06 puts the valence top at Γ, so the holes' masses may differ from these.", "The gap of these bands, 1.12 eV, is well under HSE06's, 3.61, so their edges may be other states than the real ones, or have other shapes.", "The remaining notes are on the crystal's structure and ground state.", "The ground state's moments on plutonium are the spins alone, without the orbital moments that spin–orbit coupling brings. The real moments on plutonium, and their order, may be quite different, or they may vanish.", "The spins lie 7.4 Å or more apart and hardly couple, so they would be paramagnetic at all but the lowest temperatures.", "Its orbitals stay ordered only under a strain of 1.5%, more than they cause, so that was kept, and its energy is a little above its minimum.", "A distortion to a lower symmetry strains the crystal by up to 1.5%, which is averaged out in the structure that is given."], "on_the_method": {"known_error": "We have no test on magnets or on bands as narrow as its electrons' and holes', whose masses depend strongly on the functional, and whose real carriers often hop as small polarons."}}, "run_times": {"this_property": ["r²SCAN+rVV10 single point with band energies, 4 runs (10 atoms, 5×5×5 k-mesh, spin-polarised): from 18 s (bands at 27 k-points) to 62 s (bands at 320 k-points) on 16 vCPUs, summing to 2.1 min.", "BoltzTraP2, band interpolation and Boltzmann transport (10 atoms, 6 bands, 56 irreducible k-points): 5 s on 4 vCPUs (AMD EPYC).", "Together these used 35 vCPU-minutes."]}}